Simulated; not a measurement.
{"formula": "FeNi3", "space_group": "Cmmm", "property": "Bader charges", "method": {"name": "r²SCAN, with Bader's analysis of the density", "program": "our DFT code", "known_error": "In our tests on over 100 crystals, our DFT code's and VASP's mean charges of an element differed by 0.01 e in the median, and by about 0.3 e at most, in perchlorates, where our DFT code's match a calculation with all the electrons."}, "notes": ["Sites are numbered by element in the order of the structure's list, and are given only where an element's atoms differ by 0.05 e or more.", "A Bader charge is not an oxidation state: in a salt it's usually smaller, and in an alloy it also counts how the atoms share the space.", "Our own script averages the atoms' charges, and gives any maximum of the density on a bond between two like atoms of a non-metal or metalloid to those atoms.", "Electrons between the atoms, as in an electride, count as an atom's unless the density has a maximum there.", "The remaining notes are on the crystal's structure and ground state.", "r²SCAN puts the magnetic metals Cr, Fe and Co too low in energy beside many of their compounds, so one that has been made can seem unstable, most of all where that element is among its competing phases.", "r²SCAN can give a metal moments that are too large, or that the real one lacks, and can choose the wrong order."], "values": {"mean_charges_e": {"Fe": 0.4, "Ni": -0.13}, "charges_of_unlike_sites_e": {"Ni1": -0.07, "Ni2": -0.17}, "mean_basin_volumes_Å3": {"Fe": 10.3, "Ni": 11.0}}, "structure": {"cell": {"a": 4.948, "b": 7.051, "c": 2.491}, "sites": [["Fe", "2a", 0, 0, 0], ["Ni", "2b", 0.5, 0, 0], ["Ni", "4f", 0.25, 0.25, 0.5]], "relaxed_in": "r²SCAN", "starting_structure": "a calculated one from the Alexandria database"}, "ground_state": {"method": "r²SCAN", "program": "our DFT code", "energy_above_hull_meV_per_atom": 70, "magnetic_order": "ferromagnetic"}, "notes_on_the_results": {"notes": ["The remaining notes are on the crystal's structure and ground state.", "The crystal lies 70 meV per atom above another structure of this formula, a measured one (COD 9013941) in space group Pm-3m."]}, "run_times": {"this_property": ["Our DFT code, r²SCAN single point with Bader charges (4 atoms, 4,800 k-points, spin-polarised): 34 s on 16 vCPUs (AMD EPYC)."]}}